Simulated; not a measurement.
{"formula": "Cs2KSn2F7", "space_group": "C2/m", "property": "refractive index and optical absorption", "method": {"name": "r²SCAN by independent particles, moved to HSE06's gap, without excitons, local fields, phonons or spin–orbit coupling", "program": "dft", "known_error": "In our tests on 54 crystals with direct gaps over 1.2 eV, it missed the refractive index measured below the gap by 3% on average, while Abbe numbers were about a quarter too high, and absorption near the edge was often only half the measured."}, "notes": ["The onsets rest on HSE06's gap, which is too narrow in such halides, and leave out excitons, which lower a real edge and so take back part of that error. In our tests on five, that gap lay from 1.5 eV under the measured edge of absorption to 0.3 above it.", "Coordinates of k are in the reciprocal axes of the conventional cell.", "The remaining notes are on the crystal's structure and ground state.", "The gap of a halide in r²SCAN is typically 25 to 35% too narrow, by our tests."], "values": {"refractive_index_at_long_wavelengths": 1.62, "electronic_permittivity": 2.63, "refractive_index_at_589_nm": 1.66, "refractive_index_at_589_nm_by_polarisation": {"at 3° from a": 1.63, "nearly perpendicular to the ab plane": 1.66, "along b": 1.68}, "birefringence_at_long_wavelengths": 0.037, "birefringence_at_589_nm": 0.051, "abbe_number": 25, "onset_of_direct_absorption_at_1_per_μm_eV": 4.52, "onset_above_band_gap_eV": 0.25, "onset_of_direct_absorption_at_10_per_μm_eV": 4.86, "direct_absorption_at_589_nm_per_μm": 0, "efficiency_of_an_ideal_solar_cell_0.5_μm_thick_by_direct_absorption_percent": 0.0}, "structure": {"cell": {"a": 7.14, "b": 6.742, "c": 11.414, "beta": 99.83}, "sites": [["Cs", "4i", 0.1692, 0, 0.3616], ["K", "2a", 0, 0, 0], ["Sn", "4i", 0.4118, 0, 0.8049], ["F", "2b", 0, 0.5, 0], ["F", "4i", 0.221, 0, 0.6179], ["F", "8j", 0.2254, 0.2109, 0.8458]], "relaxed_in": "r²SCAN", "starting_structure": "a calculated one from the Alexandria database"}, "ground_state": {"method": "r²SCAN", "program": "dft", "energy_above_hull_meV_per_atom": 91, "magnetic_order": "none"}, "notes_on_the_results": {"notes": ["Every transition is moved up by 0.66 eV, which makes the least direct gap 4.52 eV, as in HSE06. The band gap in HSE06 is 4.27 eV, and without phonons nothing is absorbed between the two.", "The transition across r²SCAN's least direct gap, at the zone-boundary point k = (1, 0, −0.5), is allowed: its Kane energy 2|p|²/m is 1.41 eV, as a mean over polarisations.", "Some polarisation reaches 1 per μm at 4.52 eV, and at 4.89 eV all of them do, a spread of 0.36 eV. The first polarisation lies along b and the last at 23° from a, 90° apart.", "Up to 12 eV, the mean ε₂, smoothed by 0.1 eV, has peaks of 2.6 at 5.6 eV, 1.6 at 8.4 eV and 1.6 at 9.0 eV."]}, "run_times": {"this_property": ["HSE06 single point with band energies (12 atoms, 30 k-points, bands at 4 k-points): 18 s on 16 vCPUs (Intel Xeon).", "r²SCAN single point with independent-particle optics (12 atoms, 72 k-points, 36-point k-mesh for the optics, 103 bands, k·p interpolation between the k-points): 69 s on 4 vCPUs (Intel Xeon).", "r²SCAN single point with independent-particle optics (12 atoms, 72 k-points, 1 k-point for the optics, 27 empty bands): 31 s on 4 vCPUs (Intel Xeon).", "Together these used 11 vCPU-minutes."]}}